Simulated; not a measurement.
{"material": "amorphous Al₂O₃ on monolayer MoS₂", "family": "amorphous insulators on monolayer channels", "design": {"channel": "MoS2", "host": "Al", "guest": "Al", "share": 0.4, "nitrogen": 0}, "what": "one periodic stack of amorphous Al₂O₃ and monolayer MoS₂, with two interfaces", "formula": "Al54Mo12H8O85S24", "method": "A stack is periodic, with one perfect trigonal prismatic sheet of 12 formula units between the two faces of a film of the insulator. The film was melted and quenched alone by the learned potential PET-MAD, with every mass set to 25 u, and four hydrogens on each face, which extra anions balance (two H₂O in an oxide). Restraints kept it within 21 Å, the anions apart, and each hydrogen on an anion near its face. That potential, with D3's dispersion, laid the sheet on the film and set the stack's height. Then r²SCAN+rVV10 relaxed its atoms for up to about eight steps at Γ, and r²SCAN at one other k-point lined up the sheet and the film's middle by the potentials at their atoms. The insulator's edges are medians over 6 cells of the glass alone, which PET-MAD quenched and r²SCAN relaxed. They are from PBE0 with 1/ε∞ of exact exchange, in one snapshot of PET-MAD's zero-point and 300 K vibrations. The sheet is cut from the 2H crystal, as r²SCAN+rVV10 relaxes that. Its edges are the free sheet's in HSE06, each moved as spin–orbit coupling moves r²SCAN's. The code is our DFT code, but for the crystal, the spin–orbit shifts and the glass's ε∞, which are VASP's.", "check_against_measurements": {"summary": "This method failed its check, against 20 barriers for holes by photoemission on MoS₂ and WS₂ of one or more layers. A change of insulator was 1.31 eV off (root mean square), where 0.5 was allowed and predicting no change gives 1.28. The values were 1.0 eV off, and the worst, one each of TiO₂ and ZnO, 2.5 eV. Three changes of channel on silica were 0.95 eV off, against 0.57. Six conduction edges by internal photoemission were from 0.4 eV too low to 1.4 eV too high. These figures are from before hydrogen was tethered to the anions in the melt. The channel's gap, which the barrier for electrons subtracts, is unchecked, as are the density, the permittivity and the bonds.", "properties": {}}, "caveats": ["The barriers rest on the dipoles of the film's faces, which the potential and the assumed amount of hydrogen set, and the standard errors leave that out. The potential feels no long-range field, and nothing keeps a film unpolarised. So a stack's barriers are for the film's middle, between faces whose own can differ by 2 eV. An insulator that is grown on a sheet may meet it quite differently, and its screening of the sheet's gap isn't included.", "A stack has a gap if r²SCAN gives it over 0.3 eV at its one k-point. The others are averaged in, and the mean is unsound if they are the majority.", "By our own rule, a cell is partly crystallised if its cations' strongest Bragg peak is over half a perfect crystal's. Glassy ones have 0.15 to 0.4 of it, and some lie between.", "The hybrid's gaps of these glasses can miss those of real films by about 2 eV either way. Silica's is 9.9 eV against a measured 8.9 (Afanas'ev and Stesmans, 2000).", "The quick quench leaves defects in some films, such as molecules of water, or silicon with under four anions."], "against_photoemission": "In this design's mean, the insulator's conduction edge over the channel's valence edge is 0.23 eV above one group's measured value, and the barrier for holes is 0.39 eV below one group's measured value. In this design's estimate for four sheets, against channels of more than one layer, the barrier for holes is 0.30 eV above the median of 2 series of measurements (whose values span 0.0 eV).", "this_stack": {"electron_barrier_ev": 1.462, "hole_barrier_ev": 3.699, "r2scan_gap_at_one_k_point_ev": 2.085}, "mean_of_all_stacks": {"electron_barrier_ev": 2.238, "hole_barrier_ev": 2.924, "percent_with_a_gap": 100.0}, "partly_crystallised": false, "strongest_bragg_peak_of_the_cations": 0.189, "closest_pair_across_without_hydrogen": {"atoms": "S–O", "angstrom": 2.89}, "hydrogens_on_no_anion": 0, "quench_ps": 14.1, "structure_from_learned_potential": {"lattice_angstrom": [[11.0, 0.0, 0.0], [-5.5, 9.526, 0.0], [0.0, 0.0, 25.389]], "sites_fractional": [["Mo", 0.1839, 0.661, 0.0588], ["S", 0.8515, 0.3293, 0.9966], ["S", 0.8521, 0.3301, 0.1188], ["Mo", 0.3536, 0.9951, 0.0566], ["S", 0.0188, 0.6615, 0.9964], ["S", 0.0171, 0.6635, 0.119], ["Mo", 0.1856, 0.1639, 0.0561], ["S", 0.8497, 0.8281, 0.9963], ["S", 0.8528, 0.8299, 0.1188], ["Mo", 0.3512, 0.4952, 0.0582], ["S", 0.0171, 0.1625, 0.9956], ["S", 0.0196, 0.1625, 0.1181], ["Mo", 0.5186, 0.8279, 0.0592], ["S", 0.1851, 0.496, 0.9971], ["S", 0.1838, 0.4941, 0.1196], ["Mo", 0.5193, 0.3303, 0.0575], ["S", 0.1857, 0.9953, 0.9954], ["S", 0.1876, 0.9975, 0.1158], ["Mo", 0.685, 0.6619, 0.058], ["S", 0.3533, 0.3316, 0.9959], ["S", 0.3508, 0.3279, 0.1185], ["Mo", 0.8517, 0.9955, 0.0575], ["S", 0.5179, 0.6622, 0.9974], ["S", 0.5181, 0.6604, 0.1198], ["Mo", 0.6857, 0.1626, 0.0579], ["S", 0.3519, 0.8241, 0.9982], ["S", 0.3511, 0.8301, 0.1198], ["Mo", 0.8512, 0.4961, 0.0576], ["S", 0.5204, 0.1634, 0.9961], ["S", 0.5182, 0.163, 0.1187], ["Mo", 0.0175, 0.8283, 0.0567], ["S", 0.6855, 0.4969, 0.9962], ["S", 0.6856, 0.4962, 0.119], ["Mo", 0.018, 0.3288, 0.0575], ["S", 0.6836, 0.9943, 0.9972], ["S", 0.6868, 0.9969, 0.1197], ["Al", 0.9258, 0.5649, 0.5838], ["O", 0.5754, 0.3115, 0.6901], ["O", 0.4223, 0.3853, 0.4772], ["O", 0.5041, 0.9505, 0.8022], ["O", 0.0637, 0.12, 0.6523], ["O", 0.6664, 0.804, 0.4609], ["O", 0.7949, 0.1421, 0.2817], ["Al", 0.2183, 0.5958, 0.2806], ["O", 0.8316, 0.0401, 0.6809], ["O", 0.6749, 0.2284, 0.6238], ["Al", 0.6425, 0.7153, 0.329], ["O", 0.3733, 0.352, 0.6815], ["Al", 0.8839, 0.2121, 0.4031], ["O", 0.5698, 0.0016, 0.4313], ["Al", 0.6428, 0.8996, 0.4084], ["Al", 0.6744, 0.7061, 0.7192], ["O", 0.8268, 0.1139, 0.7988], ["O", 0.9691, 0.6368, 0.3436], ["O", 0.1114, 0.4439, 0.5236], ["O", 0.0319, 0.2874, 0.3658], ["O", 0.5877, 0.9405, 0.6231], ["O", 0.0584, 0.0597, 0.7587], ["Al", 0.6288, 0.3034, 0.5708], ["O", 0.8071, 0.0279, 0.3834], ["Al", 0.6712, 0.1132, 0.785], ["O", 0.2862, 0.3716, 0.576], ["O", 0.6295, 0.2916, 0.444], ["Al", 0.9608, 0.2659, 0.5188], ["O", 0.4528, 0.235, 0.5474], ["O", 0.8629, 0.2771, 0.4664], ["O", 0.1363, 0.3661, 0.6476], ["Al", 0.3365, 0.6235, 0.3929], ["O", 0.0465, 0.5123, 0.6088], ["O", 0.9345, 0.8487, 0.4769], ["Al", 0.5811, 0.1551, 0.3936], ["Al", 0.7319, 0.4665, 0.7837], ["O", 0.2561, 0.4512, 0.2883], ["O", 0.9032, 0.5831, 0.7627], ["O", 0.0273, 0.1521, 0.2756], ["O", 0.3208, 0.9178, 0.6087], ["Al", 0.9583, 0.2112, 0.65], ["O", 0.6788, 0.4806, 0.8458], ["O", 0.6114, 0.8216, 0.735], ["O", 0.9997, 0.1527, 0.4883], ["O", 0.3696, 0.8142, 0.6991], ["O", 0.3766, 0.9297, 0.8996], ["Al", 0.0711, 0.3236, 0.2995], ["O", 0.7997, 0.422, 0.5398], ["Al", 0.5991, 0.7732, 0.5254], ["O", 0.5375, 0.5493, 0.3079], ["Al", 0.3975, 0.2041, 0.6829], ["Al", 0.6996, 0.2545, 0.6963], ["Al", 0.6894, 0.6644, 0.5905], ["O", 0.0567, 0.1207, 0.8612], ["O", 0.6017, 0.4497, 0.5995], ["O", 0.5357, 0.3801, 0.224], ["Al", 0.5638, 0.4637, 0.6732], ["O", 0.1326, 0.5644, 0.7161], ["Al", 0.2831, 0.9078, 0.6792], ["Al", 0.3085, 0.0584, 0.5638], ["Al", 0.3749, 0.1178, 0.3259], ["Al", 0.4483, 0.4074, 0.5472], ["Al", 0.2536, 0.9871, 0.4351], ["Al", 0.377, 0.4092, 0.3255], ["O", 0.6135, 0.6427, 0.6552], ["O", 0.451, 0.3393, 0.3822], ["O", 0.2928, 0.2189, 0.3082], ["Al", 0.9885, 0.4816, 0.6751], ["O", 0.1965, 0.116, 0.4415], ["Al", 0.969, 0.7971, 0.3567], ["Al", 0.4432, 0.7873, 0.7645], ["O", 0.7335, 0.8383, 0.5702], ["O", 0.115, 0.8313, 0.4061], ["O", 0.2953, 0.1348, 0.626], ["Al", 0.9566, 0.9924, 0.6985], ["Al", 0.6999, 0.1034, 0.5893], ["O", 0.762, 0.2474, 0.3713], ["O", 0.7313, 0.8636, 0.2923], ["Al", 0.8076, 0.4105, 0.467], ["Al", 0.8709, 0.0194, 0.3147], ["O", 0.2582, 0.7434, 0.2446], ["Al", 0.1143, 0.5885, 0.4902], ["O", 0.7875, 0.7379, 0.3767], ["O", 0.6445, 0.5407, 0.7392], ["O", 0.8867, 0.1918, 0.5829], ["O", 0.3685, 0.5993, 0.7418], ["O", 0.036, 0.4614, 0.2765], ["Al", 0.9983, 0.8026, 0.534], ["O", 0.3906, 0.0721, 0.3928], ["Al", 0.1702, 0.9789, 0.7598], ["O", 0.001, 0.9568, 0.3307], ["Al", 0.1616, 0.8311, 0.2483], ["Al", 0.2307, 0.2661, 0.6349], ["O", 0.547, 0.1557, 0.3197], ["Al", 0.7735, 0.7276, 0.4454], ["O", 0.6158, 0.1192, 0.5347], ["Al", 0.0535, 0.0363, 0.4871], ["O", 0.5199, 0.7448, 0.3745], ["O", 0.6217, 0.0777, 0.7163], ["Al", 0.0053, 0.1804, 0.799], ["O", 0.3267, 0.6451, 0.6152], ["O", 0.1241, 0.9847, 0.5423], ["Al", 0.6515, 0.9544, 0.6876], ["Al", 0.5641, 0.4067, 0.4367], ["O", 0.8625, 0.6897, 0.5759], ["O", 0.86, 0.8073, 0.709], ["Al", 0.7243, 0.2482, 0.3031], ["O", 0.8946, 0.5713, 0.6579], ["Al", 0.9299, 0.5458, 0.2796], ["O", 0.3319, 0.0572, 0.7221], ["O", 0.2373, 0.9668, 0.2975], ["O", 0.1134, 0.9701, 0.2225], ["O", 0.5415, 0.5983, 0.5429], ["O", 0.3326, 0.9805, 0.4967], ["Al", 0.2007, 0.5337, 0.7777], ["Al", 0.1329, 0.0669, 0.2834], ["Al", 0.3317, 0.8824, 0.8353], ["Al", 0.3026, 0.3047, 0.4248], ["O", 0.9884, 0.6984, 0.2446], ["O", 0.2508, 0.6682, 0.4444], ["O", 0.7225, 0.5515, 0.4578], ["Al", 0.9362, 0.6934, 0.7109], ["O", 0.2877, 0.7086, 0.8088], ["O", 0.8835, 0.3038, 0.6869], ["O", 0.1139, 0.36, 0.7952], ["Al", 0.2964, 0.627, 0.6844], ["O", 0.705, 0.2907, 0.7709], ["Al", 0.4954, 0.986, 0.4944], ["Al", 0.1878, 0.4725, 0.5891], ["O", 0.7667, 0.4011, 0.2724], ["O", 0.4722, 0.8316, 0.5295], ["Al", 0.4175, 0.8279, 0.5966], ["O", 0.2101, 0.9334, 0.8176], ["O", 0.9795, 0.5415, 0.4425], ["O", 0.2255, 0.6459, 0.3485], ["O", 0.067, 0.6864, 0.534], ["O", 0.3068, 0.4501, 0.3918], ["Al", 0.1007, 0.6591, 0.391], ["O", 0.1101, 0.8437, 0.7063], ["H", 0.7925, 0.1203, 0.2448], ["H", 0.0269, 0.9315, 0.2029], ["H", 0.5369, 0.4591, 0.2415], ["H", 0.622, 0.3873, 0.2382], ["H", 0.3186, 0.9578, 0.918], ["H", 0.7017, 0.444, 0.876], ["H", 0.0976, 0.0602, 0.8605], ["H", 0.0455, 0.1424, 0.8975]]}, "structure_after_r2scan": {"lattice_angstrom": [[11.0, 0.0, 0.0], [-5.5, 9.526, 0.0], [0.0, 0.0, 25.389]], "sites_fractional": [["Mo", 0.2237, 0.6109, 0.0652], ["S", 0.8891, 0.2776, 0.003], ["S", 0.89, 0.2773, 0.1263], ["Mo", 0.3913, 0.9426, 0.0649], ["S", 0.0569, 0.6106, 0.0035], ["S", 0.056, 0.6094, 0.1267], ["Mo", 0.2231, 0.1106, 0.0645], ["S", 0.8891, 0.7757, 0.0035], ["S", 0.8891, 0.7777, 0.1263], ["Mo", 0.3897, 0.4431, 0.0653], ["S", 0.0565, 0.1113, 0.0024], ["S", 0.0562, 0.1127, 0.1249], ["Mo", 0.5565, 0.7763, 0.065], ["S", 0.2244, 0.4452, 0.0034], ["S", 0.2224, 0.4434, 0.1266], ["Mo", 0.5559, 0.2766, 0.0653], ["S", 0.2225, 0.9425, 0.0044], ["S", 0.2252, 0.9427, 0.1258], ["Mo", 0.7224, 0.6099, 0.0653], ["S", 0.3902, 0.2772, 0.0034], ["S", 0.3879, 0.275, 0.1265], ["Mo", 0.8895, 0.9439, 0.0641], ["S", 0.5561, 0.6094, 0.0037], ["S", 0.5559, 0.6097, 0.127], ["Mo", 0.7233, 0.1106, 0.0647], ["S", 0.3906, 0.7759, 0.0036], ["S", 0.391, 0.7766, 0.1268], ["Mo", 0.8896, 0.4439, 0.0648], ["S", 0.5565, 0.1103, 0.0034], ["S", 0.5571, 0.11, 0.1267], ["Mo", 0.0555, 0.7756, 0.0653], ["S", 0.7222, 0.4435, 0.0036], ["S", 0.7232, 0.4434, 0.1266], ["Mo", 0.0563, 0.2783, 0.0641], ["S", 0.7222, 0.9433, 0.0031], ["S", 0.7239, 0.944, 0.1263], ["Al", 0.9156, 0.5776, 0.5822], ["O", 0.5648, 0.3234, 0.6882], ["O", 0.4132, 0.3982, 0.4757], ["O", 0.4933, 0.9618, 0.8015], ["O", 0.0545, 0.1317, 0.6513], ["O", 0.6588, 0.8197, 0.459], ["O", 0.7827, 0.1532, 0.2791], ["Al", 0.2137, 0.6137, 0.2784], ["O", 0.8211, 0.0502, 0.6786], ["O", 0.6643, 0.2396, 0.6221], ["Al", 0.6347, 0.7303, 0.3276], ["O", 0.3628, 0.3646, 0.6793], ["Al", 0.8756, 0.2279, 0.4003], ["O", 0.5612, 0.0162, 0.4291], ["Al", 0.6354, 0.9152, 0.4062], ["Al", 0.6635, 0.7177, 0.7173], ["O", 0.8168, 0.1249, 0.7968], ["O", 0.9625, 0.6544, 0.3402], ["O", 0.1014, 0.4575, 0.5212], ["O", 0.0239, 0.3033, 0.3632], ["O", 0.577, 0.953, 0.6215], ["O", 0.0483, 0.0685, 0.7576], ["Al", 0.6188, 0.3144, 0.5686], ["O", 0.7996, 0.0437, 0.3814], ["Al", 0.6606, 0.1246, 0.7835], ["O", 0.2765, 0.3843, 0.5741], ["O", 0.6208, 0.3059, 0.4415], ["Al", 0.951, 0.2793, 0.5165], ["O", 0.4429, 0.2478, 0.5459], ["O", 0.8535, 0.2904, 0.4639], ["O", 0.1236, 0.3766, 0.6446], ["Al", 0.3282, 0.6395, 0.3913], ["O", 0.0371, 0.5256, 0.6063], ["O", 0.9253, 0.8625, 0.4757], ["Al", 0.5724, 0.1699, 0.391], ["Al", 0.7173, 0.4767, 0.782], ["O", 0.2511, 0.4687, 0.287], ["O", 0.8894, 0.5987, 0.7643], ["O", 0.0192, 0.1686, 0.2732], ["O", 0.3105, 0.9297, 0.6071], ["Al", 0.9473, 0.2209, 0.6479], ["O", 0.6481, 0.4833, 0.8416], ["O", 0.6014, 0.8336, 0.7336], ["O", 0.9944, 0.1687, 0.4872], ["O", 0.36, 0.827, 0.6976], ["O", 0.3557, 0.9007, 0.9017], ["Al", 0.066, 0.3407, 0.297], ["O", 0.7894, 0.4352, 0.5378], ["Al", 0.5897, 0.7865, 0.5232], ["O", 0.5309, 0.5635, 0.3072], ["Al", 0.3866, 0.2166, 0.6815], ["Al", 0.6892, 0.2663, 0.6946], ["Al", 0.6798, 0.6775, 0.5885], ["O", 0.0459, 0.128, 0.8599], ["O", 0.5926, 0.463, 0.5975], ["O", 0.5392, 0.4116, 0.2232], ["Al", 0.5533, 0.4759, 0.6707], ["O", 0.1231, 0.5739, 0.7142], ["Al", 0.2725, 0.9197, 0.6778], ["Al", 0.2989, 0.0713, 0.5621], ["Al", 0.366, 0.1324, 0.3237], ["Al", 0.4393, 0.4208, 0.5455], ["Al", 0.2449, 0.0013, 0.4329], ["Al", 0.3694, 0.4236, 0.3239], ["O", 0.6032, 0.6556, 0.6531], ["O", 0.4396, 0.3523, 0.3806], ["O", 0.2844, 0.2342, 0.3055], ["Al", 0.9807, 0.4914, 0.6724], ["O", 0.1882, 0.13, 0.4398], ["Al", 0.9614, 0.8135, 0.3545], ["Al", 0.4328, 0.799, 0.7632], ["O", 0.7236, 0.851, 0.5683], ["O", 0.1059, 0.8461, 0.4039], ["O", 0.285, 0.1473, 0.6244], ["Al", 0.9468, 0.0034, 0.6971], ["Al", 0.6894, 0.1152, 0.5873], ["O", 0.7532, 0.2617, 0.3685], ["O", 0.7231, 0.8779, 0.2908], ["Al", 0.7983, 0.4244, 0.4647], ["Al", 0.8621, 0.0354, 0.312], ["O", 0.2541, 0.7614, 0.2422], ["Al", 0.1051, 0.6032, 0.488], ["O", 0.7804, 0.7541, 0.375], ["O", 0.6331, 0.5519, 0.7366], ["O", 0.876, 0.2035, 0.5806], ["O", 0.3601, 0.6111, 0.7393], ["O", 0.0316, 0.4784, 0.2741], ["Al", 0.9889, 0.8162, 0.5327], ["O", 0.3817, 0.0853, 0.3905], ["Al", 0.1622, 0.9893, 0.7597], ["O", 0.9928, 0.9727, 0.328], ["Al", 0.1569, 0.8489, 0.2444], ["Al", 0.2202, 0.2785, 0.6329], ["O", 0.5388, 0.1736, 0.3173], ["Al", 0.7652, 0.7421, 0.4436], ["O", 0.6054, 0.1322, 0.5329], ["Al", 0.0452, 0.0501, 0.4855], ["O", 0.5117, 0.7598, 0.3728], ["O", 0.6122, 0.0894, 0.7148], ["Al", 0.9953, 0.1895, 0.7978], ["O", 0.3165, 0.658, 0.6133], ["O", 0.1151, 0.9983, 0.5408], ["Al", 0.641, 0.9658, 0.6861], ["Al", 0.5545, 0.4202, 0.4346], ["O", 0.8542, 0.7037, 0.5755], ["O", 0.8496, 0.8182, 0.7073], ["Al", 0.7157, 0.2628, 0.3002], ["O", 0.8864, 0.5823, 0.6577], ["Al", 0.9251, 0.5626, 0.2761], ["O", 0.3213, 0.0692, 0.7204], ["O", 0.2294, 0.9821, 0.2949], ["O", 0.1038, 0.9847, 0.2201], ["O", 0.5321, 0.6116, 0.5408], ["O", 0.3236, 0.9944, 0.4948], ["Al", 0.1929, 0.5429, 0.7758], ["Al", 0.1246, 0.0826, 0.2806], ["Al", 0.3203, 0.8868, 0.8361], ["Al", 0.2922, 0.3195, 0.4237], ["O", 0.9845, 0.7136, 0.2399], ["O", 0.2423, 0.6842, 0.4426], ["O", 0.7127, 0.5656, 0.4559], ["Al", 0.9256, 0.7038, 0.7108], ["O", 0.277, 0.7169, 0.8064], ["O", 0.873, 0.3142, 0.6845], ["O", 0.1056, 0.3688, 0.7931], ["Al", 0.288, 0.6409, 0.6826], ["O", 0.6955, 0.3028, 0.769], ["Al", 0.4862, 0.9997, 0.492], ["Al", 0.1781, 0.4851, 0.5866], ["O", 0.762, 0.4171, 0.2699], ["O", 0.4632, 0.8456, 0.5275], ["Al", 0.4075, 0.8406, 0.5945], ["O", 0.2058, 0.9469, 0.8176], ["O", 0.9704, 0.5557, 0.44], ["O", 0.2178, 0.6617, 0.3465], ["O", 0.0557, 0.6986, 0.532], ["O", 0.2983, 0.466, 0.3909], ["Al", 0.0919, 0.6746, 0.3884], ["O", 0.1005, 0.8531, 0.7062], ["H", 0.7832, 0.135, 0.242], ["H", 0.0139, 0.9399, 0.2026], ["H", 0.5425, 0.4875, 0.2441], ["H", 0.6233, 0.4115, 0.2363], ["H", 0.3008, 0.9223, 0.9252], ["H", 0.6703, 0.4566, 0.8745], ["H", 0.0857, 0.0665, 0.8587], ["H", 0.0408, 0.1509, 0.8964]]}, "definitions": "The barrier for holes is the channel's valence edge less the insulator's, and that for electrons is the insulator's conduction edge less the channel's. By our own rule, the glass's valence edge passes over one filled level for every 20 anions, which in oxides usually puts it 0.2 to 0.7 eV under the highest, and with nitrogen can put it further. Its conduction edge passes over up to as many empty levels that are spread over fewer than ten atoms.", "run_times": ["r²SCAN and HSE06 on the channel in our DFT code, 2 runs (3 to 12 atoms): 8 to 30 s each on 16 vCPUs (AMD EPYC, Intel Xeon).", "melt, quench and vibrations of the glass with PET-MAD, 6 runs (125 atoms): 1,840 to 2,189 s each on 4 vCPUs (Intel Xeon).", "r²SCAN relaxation of the glass in our DFT code, 6 runs (125 atoms): 111 to 282 s each on 16 vCPUs (AMD EPYC, Intel Xeon).", "levels of the glass in our DFT code, once with HSE06 and twice with dielectric-dependent PBE0, 6 runs (125 atoms): 141 to 354 s each on 16 vCPUs (AMD EPYC, Intel Xeon).", "melt and quench of the film with PET-MAD, 16 runs (147 atoms): 1,291 to 2,036 s each on 4 vCPUs (AMD EPYC, Intel Xeon).", "relaxation of the sheet on the film with PET-MAD and D3, 16 runs (183 atoms): 588 to 956 s each on 4 vCPUs (AMD EPYC).", "r²SCAN+rVV10 relaxation of the stack in our DFT code, 16 runs (183 atoms): 47 to 216 s each on 16 vCPUs (AMD EPYC, Intel Xeon)."]}